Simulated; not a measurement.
{"formula": "Sr6CoRu2O12", "space_group": "C2/m", "property": "infrared spectrum", "method": {"name": "r²SCAN+U (U = 2.3 eV on Co), from the harmonic vibrations at Γ and the Born charges, with those charges from Berry phases, and with the electronic permittivity in PBEsol+U (U = 3.32 eV on Co and 3.5 eV on Ru)", "program": "dft", "known_error": "In our tests of r²SCAN on 200 measured infrared and Raman lines of 41 crystals, half of the frequencies were within 1.6% and nine in ten within 7%, soft ones worst, but no intensity was compared with a measurement; none of those tests was on a magnet."}, "notes": ["By symmetry, the optical modes are 17Ag + 10Bg, seen in Raman spectra alone; and 13Au + 20Bu, seen in infrared spectra alone.", "Only a few kinds of bond are examined in naming a mode's motion, so it may also stretch others.", "The lines are at their harmonic, transverse frequencies. Stability away from Γ wasn't calculated. Intensities are areas, averaged over directions and for a mole of the formula as it's written. A relative one has the largest as 100, and is null where symmetry forbids the line. Brackets give the direction of the field that is absorbed. Only the main shares of the kinetic energy are given.", "The remaining notes are on the crystal's structure and ground state.", "r²SCAN+U can choose the wrong magnetic order, or give one to a crystal that really has none."], "caution": "Some of these results are doubtful; see the notes after them.", "structure": {"cell": {"a": 16.597, "b": 5.543, "c": 6.872, "beta": 113.74}, "sites": [["Sr", "4i", 0.1128, 0, 0.7102], ["Sr", "4i", 0.208, 0, 0.2898], ["Sr", "4i", 0.4515, 0, 0.7124], ["Co", "2a", 0, 0, 0], ["Ru", "4i", 0.3337, 0, 0.0008], ["O", "4e", 0.25, 0.25, 0], ["O", "4i", 0.0559, 0, 0.3296], ["O", "4i", 0.2806, 0, 0.6825], ["O", "4i", 0.3858, 0, 0.3172], ["O", "8j", 0.0865, 0.2584, -0.0001]], "relaxed_in": "r²SCAN+U (U = 2.3 eV on Co)", "starting_structure": "a guess, made by putting other elements into another crystal's structure, and relaxing or resizing it with learned potentials"}, "values": {"infrared_active_lines": 33, "strongest_line_cm-1": 632, "its_intensity_km_per_mol": 4084, "total_intensity_km_per_mol": 21072, "highest_polar_longitudinal_frequency_cm-1": 778, "lines": [{"frequency_cm-1": 78, "symmetry": "Bu (⊥ b)", "relative_intensity": 0, "raman_active": false, "kinetic_energy": "Sr 54%, O 35%"}, {"frequency_cm-1": 81, "symmetry": "Bg", "relative_intensity": null, "raman_active": true, "kinetic_energy": "Sr 80%, O 20%"}, {"frequency_cm-1": 92, "symmetry": "Au (∥ b)", "relative_intensity": 6, "raman_active": false, "kinetic_energy": "Sr 69%, O 25%"}, {"frequency_cm-1": 100, "symmetry": "Ag", "relative_intensity": null, "raman_active": true, "kinetic_energy": "Sr 69%, O 19%"}, {"frequency_cm-1": 107, "symmetry": "Au (∥ b)", "relative_intensity": 0, "raman_active": false, "kinetic_energy": "Sr 63%, O 36%"}, {"frequency_cm-1": 109, "symmetry": "Ag", "relative_intensity": null, "raman_active": true, "kinetic_energy": "Sr 94%"}, {"frequency_cm-1": 110, "symmetry": "Bg", "relative_intensity": null, "raman_active": true, "kinetic_energy": "Sr 77%, O 17%"}, {"frequency_cm-1": 114, "symmetry": "Bg", "relative_intensity": null, "raman_active": true, "kinetic_energy": "Sr 93%"}, {"frequency_cm-1": 114, "symmetry": "Ag", "relative_intensity": null, "raman_active": true, "kinetic_energy": "Sr 98%"}, {"frequency_cm-1": 121, "symmetry": "Bu (⊥ b)", "relative_intensity": 2, "raman_active": false, "kinetic_energy": "Sr 88%"}, {"frequency_cm-1": 135, "symmetry": "Au (∥ b)", "relative_intensity": 9, "raman_active": false, "kinetic_energy": "O 47%, Sr 45%"}, {"frequency_cm-1": 139, "symmetry": "Bu (⊥ b)", "relative_intensity": 17, "raman_active": false, "kinetic_energy": "Sr 59%, O 20%, Ru 16%"}, {"frequency_cm-1": 144, "symmetry": "Bu (⊥ b)", "relative_intensity": 2, "raman_active": false, "kinetic_energy": "Sr 73%, O 20%"}, {"frequency_cm-1": 147, "symmetry": "Ag", "relative_intensity": null, "raman_active": true, "kinetic_energy": "Sr 84%"}, {"frequency_cm-1": 149, "symmetry": "Au (∥ b)", "relative_intensity": 0, "raman_active": false, "kinetic_energy": "O 58%, Sr 36%"}, {"frequency_cm-1": 153, "symmetry": "Bu (⊥ b)", "relative_intensity": 3, "raman_active": false, "kinetic_energy": "Sr 89%"}, {"frequency_cm-1": 156, "symmetry": "Au (∥ b)", "relative_intensity": 10, "raman_active": false, "kinetic_energy": "O 70%, Sr 19%"}, {"frequency_cm-1": 157, "symmetry": "Ag", "relative_intensity": null, "raman_active": true, "kinetic_energy": "Sr 95%"}, {"frequency_cm-1": 170, "symmetry": "Bg", "relative_intensity": null, "raman_active": true, "kinetic_energy": "O 66%, Sr 33%"}, {"frequency_cm-1": 171, "symmetry": "Bu (⊥ b)", "relative_intensity": 4, "raman_active": false, "kinetic_energy": "Sr 57%, O 33%"}, {"frequency_cm-1": 184, "symmetry": "Ag", "relative_intensity": null, "raman_active": true, "kinetic_energy": "O 46%, Sr 37%, Ru 17%"}, {"frequency_cm-1": 197, "symmetry": "Bu (⊥ b)", "relative_intensity": 11, "raman_active": false, "kinetic_energy": "Sr 39%, O 33%, Ru 26%"}, {"frequency_cm-1": 200, "symmetry": "Bg", "relative_intensity": null, "raman_active": true, "kinetic_energy": "O 60%, Ru 31%"}, {"frequency_cm-1": 201, "symmetry": "Ag", "relative_intensity": null, "raman_active": true, "kinetic_energy": "Sr 98%"}, {"frequency_cm-1": 216, "symmetry": "Au (∥ b)", "relative_intensity": 9, "raman_active": false, "kinetic_energy": "O 70%, Ru 18%"}, {"frequency_cm-1": 221, "symmetry": "Bu (⊥ b)", "relative_intensity": 0, "raman_active": false, "kinetic_energy": "Co 70%"}, {"frequency_cm-1": 223, "symmetry": "Ag", "relative_intensity": null, "raman_active": true, "kinetic_energy": "O 51%, Ru 35%"}, {"frequency_cm-1": 237, "symmetry": "Bg", "relative_intensity": null, "raman_active": true, "kinetic_energy": "O 98%"}, {"frequency_cm-1": 242, "symmetry": "Ag", "relative_intensity": null, "raman_active": true, "kinetic_energy": "O 64%, Ru 33%"}, {"frequency_cm-1": 243, "symmetry": "Bu (⊥ b)", "relative_intensity": 1, "raman_active": false, "kinetic_energy": "O 43%, Co 40%"}, {"frequency_cm-1": 243, "symmetry": "Au (∥ b)", "relative_intensity": 15, "raman_active": false, "kinetic_energy": "Co 58%, O 40%"}, {"frequency_cm-1": 256, "symmetry": "Bu (⊥ b)", "relative_intensity": 19, "raman_active": false, "kinetic_energy": "O 81%"}, {"frequency_cm-1": 256, "symmetry": "Bg", "relative_intensity": null, "raman_active": true, "kinetic_energy": "O 89%"}, {"frequency_cm-1": 263, "symmetry": "Ag", "relative_intensity": null, "raman_active": true, "kinetic_energy": "O 84%, Ru 16%"}, {"frequency_cm-1": 303, "symmetry": "Au (∥ b)", "relative_intensity": 3, "raman_active": false, "kinetic_energy": "O 74%, Co 18%"}, {"frequency_cm-1": 310, "symmetry": "Bu (⊥ b)", "relative_intensity": 10, "raman_active": false, "kinetic_energy": "O 67%, Co 31%"}, {"frequency_cm-1": 325, "symmetry": "Au (∥ b)", "relative_intensity": 0, "raman_active": false, "kinetic_energy": "O 100%"}, {"frequency_cm-1": 331, "symmetry": "Ag", "relative_intensity": null, "raman_active": true, "kinetic_energy": "O 69%, Ru 29%"}, {"frequency_cm-1": 355, "symmetry": "Bg", "relative_intensity": null, "raman_active": true, "kinetic_energy": "O 84%, Ru 16%"}, {"frequency_cm-1": 361, "symmetry": "Bg", "relative_intensity": null, "raman_active": true, "kinetic_energy": "O 72%, Ru 26%"}, {"frequency_cm-1": 367, "symmetry": "Au (∥ b)", "relative_intensity": 14, "raman_active": false, "kinetic_energy": "O 87%"}, {"frequency_cm-1": 370, "symmetry": "Bu (⊥ b)", "relative_intensity": 22, "raman_active": false, "kinetic_energy": "O 75%, Ru 22%"}, {"frequency_cm-1": 373, "symmetry": "Au (∥ b)", "relative_intensity": 18, "raman_active": false, "kinetic_energy": "O 82%, Ru 16%"}, {"frequency_cm-1": 385, "symmetry": "Bu (⊥ b)", "relative_intensity": 14, "raman_active": false, "kinetic_energy": "O 93%"}, {"frequency_cm-1": 392, "symmetry": "Bu (⊥ b)", "relative_intensity": 50, "raman_active": false, "kinetic_energy": "O 76%, Ru 19%"}, {"frequency_cm-1": 394, "symmetry": "Ag", "relative_intensity": null, "raman_active": true, "kinetic_energy": "O 90%"}, {"frequency_cm-1": 409, "symmetry": "Bu (⊥ b)", "relative_intensity": 14, "raman_active": false, "kinetic_energy": "O 93%"}, {"frequency_cm-1": 423, "symmetry": "Ag", "relative_intensity": null, "raman_active": true, "kinetic_energy": "O 88%"}, {"frequency_cm-1": 445, "symmetry": "Ag", "relative_intensity": null, "raman_active": true, "kinetic_energy": "O 97%"}, {"frequency_cm-1": 460, "symmetry": "Bu (⊥ b)", "relative_intensity": 14, "raman_active": false, "kinetic_energy": "O 96%"}, {"frequency_cm-1": 492, "symmetry": "Bu (⊥ b)", "relative_intensity": 45, "raman_active": false, "kinetic_energy": "O 92%", "motion": "stretches Ru–O"}, {"frequency_cm-1": 517, "symmetry": "Ag", "relative_intensity": null, "raman_active": true, "kinetic_energy": "O 88%", "motion": "stretches Ru–O"}, {"frequency_cm-1": 519, "symmetry": "Bu (⊥ b)", "relative_intensity": 7, "raman_active": false, "kinetic_energy": "O 98%", "motion": "stretches Ru–O"}, {"frequency_cm-1": 563, "symmetry": "Ag", "relative_intensity": null, "raman_active": true, "kinetic_energy": "O 99%", "motion": "stretches Ru–O"}, {"frequency_cm-1": 623, "symmetry": "Bg", "relative_intensity": null, "raman_active": true, "kinetic_energy": "O 89%", "motion": "stretches Ru–O"}, {"frequency_cm-1": 632, "symmetry": "Au (∥ b)", "relative_intensity": 100, "raman_active": false, "kinetic_energy": "O 92%", "motion": "stretches Ru–O"}, {"frequency_cm-1": 658, "symmetry": "Bu (⊥ b)", "relative_intensity": 88, "raman_active": false, "kinetic_energy": "O 89%", "motion": "stretches Ru–O"}, {"frequency_cm-1": 693, "symmetry": "Au (∥ b)", "relative_intensity": 5, "raman_active": false, "kinetic_energy": "O 98%", "motion": "stretches Ru–O"}, {"frequency_cm-1": 746, "symmetry": "Ag", "relative_intensity": null, "raman_active": true, "kinetic_energy": "O 92%", "motion": "stretches Ru–O"}, {"frequency_cm-1": 773, "symmetry": "Bu (⊥ b)", "relative_intensity": 2, "raman_active": false, "kinetic_energy": "O 100%", "motion": "stretches Ru–O"}]}, "ground_state": {"method": "r²SCAN+U", "program": "dft", "energy_above_hull_meV_per_atom": 0, "magnetic_order": "antiferromagnetic"}, "notes_on_the_results": {"notes": ["HSE06 gave no electronic permittivity. In HSE06 the crystal doesn't keep its magnetic order. So PBEsol stood in for HSE06, with a U of 3.32 eV on Co and 3.5 eV on Ru. In our tests PBEsol+U's value was 8 to 34% above HSE06's in seven magnets, and 81% in one with a narrow gap, so it doesn't compare well with another crystal's in HSE06.", "The second strongest line, at 658 cm⁻¹, is 88% as strong as the strongest, so a small error could make them change places.", "The Born charges, as means over directions and each element's atoms, are 2.52 for Sr, 1.90 for Co, 6.35 for Ru and −2.48 for O. A line's dipole needn't follow from the mean Born charges, since their principal values run from 2.01 to 2.95 for Sr, from 1.53 to 2.28 for Co, from 4.91 to 7.31 for Ru and from −6.03 to −1.12 for O.", "The remaining notes are on the crystal's structure and ground state.", "The crystal has moments on Ru, which has no U, and in our tests on such compounds the gap in r²SCAN+U was typically a third of HSE06's.", "The ground state leaves out spin–orbit coupling, which is strong on Ru, and can change or remove the moments, and with them the order and any gap."]}, "run_times": {"this_property": ["r²SCAN+U finite-difference Γ-point phonons with their ground state (42 atoms, 36 k-points, spin-polarised): 3.0 h on 16 vCPUs (AMD EPYC).", "r²SCAN+U single point with Berry-phase polarisation, 16 runs (42 atoms, 7×7×7 k-mesh, spin-polarised): 2.0 to 7.4 min each on 16 vCPUs (AMD EPYC), summing to 95 min.", "r²SCAN+U single point with Berry-phase polarisation, 24 runs (42 atoms, 7×7×7 k-mesh, spin-polarised): 6.3 to 13 min each on 32 vCPUs (AMD EPYC), summing to 3.4 h.", "HSE06 single point, with its SCF unconverged (42 atoms, 24 k-points, spin-polarised): 10 min on 16 vCPUs (AMD EPYC).", "HSE06 single point (42 atoms, 24 k-points, spin-polarised): 4.6 h on 16 vCPUs (AMD EPYC).", "PBEsol+U single point, 3 runs (42 atoms, spin-polarised): from 14 s (24 k-points) to 43 s (80 k-points) on 16 vCPUs (AMD EPYC), summing to 72 s.", "PBEsol+U search for the lowest filling of the orbitals (42 atoms, 9 k-points, spin-polarised, light settings): 18 min on 4 vCPUs (AMD EPYC).", "PBEsol+U single point with band energies, 2 runs (42 atoms, 80 k-points, spin-polarised): 64 s (bands at 44 k-points) and 85 s (bands at 90 k-points) on 16 vCPUs (AMD EPYC).", "PBEsol+U DFPT permittivity and Born charges with their ground state (42 atoms, 36 k-points, further k-points of its own for the field's response, spin-polarised): 6.5 min on 16 vCPUs (AMD EPYC).", "Together these used 263 vCPU-hours."]}}